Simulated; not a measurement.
{"formula": "Zn2InSn2", "space_group": "P4/mbm", "property": "orbital make-up of the electronic states", "method": {"name": "r²SCAN, with Löwdin's projections of the states", "program": "our DFT code", "known_error": "In our tests on 61 crystals, our DFT code and VASP agreed within 0.05 eV on a centre and 1 point on a share nine times in ten, but another choice of orbitals often changes a share by 10 to 60% of itself, and typically moves a centre by 0.1 eV, or by 0.3 for an early metal's d and 0.7 for a metal's p."}, "notes": ["Our DFT code projects the states on free atoms' orbitals, made orthogonal by Löwdin's method, and our own script averages over energy, so counts and shares are approximate.", "A shell's centre is the mean energy of the middle 80% of its filled states, over all its element's atoms, and its marks are the means around their 10% and 90% points. Its count includes its share of the bonds, so a formally empty shell has one too.", "In our tests against measurement (in arXiv:1505.05245 and arXiv:2007.11150), r²SCAN put the d states of Zn and Cd 1.6 to 3.2 eV too high.", "Energies are from the Fermi level, and states are counted down to −17 eV. A shell may have gaps between its marks, so its centre is a mean and needn't be a level. Weight in a distant band can pull a mark far out, and the centre too.", "Densities of states are of both spins, and are converged to about 5%, except beside narrow peaks and in dips. Those at the Fermi level are averaged over about 0.1 eV, so beside a steep edge they take in its tail.", "The rest of the states lies in shells that aren't named, such as most elements' outer s, or in no orbital, as between the atoms. Most metals' empty p shells aren't projected on, so their neighbours' counts and shares take in part of that weight.", "These states are calculated without spin–orbit coupling, which would split In 5p and Sn 5p.", "The remaining notes are on the crystal's structure and ground state.", "r²SCAN puts grey tin, the reference for Sn, about 0.1 eV per atom too far below white tin, the metal (against the real difference in Mehl et al., arXiv:2010.07168). So a metal's formation energy can be about 0.1 eV too high for each Sn atom, as our fit to measured intermetallics also finds, with a wide scatter. That changes its energy above the hull only where elemental Sn is a competing phase."], "values": {"filled_shells": {"Zn 3d": {"electrons_per_atom": 10.0, "centre_eV": -7.75, "lower_mark_eV": -8.1, "upper_mark_eV": -7.4}, "In 5s": {"electrons_per_atom": 1.5, "centre_eV": -4.99, "lower_mark_eV": -9.0, "upper_mark_eV": -1.2}, "In 5p": {"electrons_per_atom": 2.1, "centre_eV": -4.02, "lower_mark_eV": -9.1, "upper_mark_eV": -0.6}, "Sn 5s": {"electrons_per_atom": 1.8, "centre_eV": -6.71, "lower_mark_eV": -9.7, "upper_mark_eV": -2.1}, "Sn 5p": {"electrons_per_atom": 2.7, "centre_eV": -3.23, "lower_mark_eV": -7.7, "upper_mark_eV": -0.6}}, "states_at_the_fermi_level_per_eV_per_atom": 0.36, "mean_states_per_eV_per_atom_in_ranges_from_the_fermi_level": {"−1.5 to 0 eV": 0.4, "−0.3 to 0 eV": 0.39, "0 to 0.3 eV": 0.38, "0 to 1.5 eV": 0.42}, "shares_at_the_fermi_level_percent": {"Sn 5p": 47, "In 5p": 17, "Sn 5s": 7, "In 5s": 7, "Zn 3d": 1, "the rest": 21}, "states_at_the_fermi_level_per_eV_per_atom_of_its_element": {"Zn 3d": 0.009, "In 5s": 0.12, "In 5p": 0.3, "Sn 5s": 0.065, "Sn 5p": 0.42}}, "structure": {"cell": {"a": 7.332, "c": 4.105}, "sites": [["Zn", "4g", 0.1202, 0.6202, 0], ["In", "2a", 0, 0, 0], ["Sn", "4h", 0.3156, 0.8156, 0.5]], "relaxed_in": "r²SCAN", "starting_structure": "a calculated one from the Alexandria database"}, "ground_state": {"method": "r²SCAN", "program": "our DFT code", "energy_above_hull_meV_per_atom": 170, "magnetic_order": "none"}, "notes_on_the_results": {"notes": ["Within 1.5 eV of the Fermi level the density of states, per eV and atom and averaged over about 0.1 eV, is highest (0.49) at +0.90 eV. Within 1.5 eV of the Fermi level it is lowest (0.36) at +0.55 eV."]}, "run_times": {"this_property": ["Our DFT code, r²SCAN single point with density of states (10 atoms, 225 k-points, 1,296-point k-mesh for the density of states): 30 s on 16 vCPUs (Intel Xeon)."]}}